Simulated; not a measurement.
{"formula": "Ag2FeGeSe4", "space_group": "Pmn2_1", "property": "spontaneous polarisation and its reversal", "method": {"name": "r²SCAN, with a search for a non-polar structure from which the Berry phase could be followed, at 0 K", "program": "The DFT code, with our own scripts for that search", "known_error": "The error of these figures isn't known, since our tests against measurement counted no such run."}, "notes": ["The search went on to far references, which take a large shear, or a shift of over 1.2 Å for some atom or 0.56 Å as a root mean square.", "Of six far references that were found, DFT was given only the two that a learned potential, PET-OMat, chose after relaxing each itself. No value here is the potential's.", "The remaining notes are on the crystal's structure and ground state.", "r²SCAN can choose the wrong magnetic order, or give one to a crystal that really has none."], "caution": "The crystal's structure or ground state is in some doubt; see the notes after the results.", "structure": {"cell": {"a": 7.962, "b": 7.293, "c": 6.824}, "sites": [["Ag", "4b", 0.2431, 0.1775, 0], ["Fe", "2a", 0, 0.3468, 0.4731], ["Ge", "2a", 0, 0.6626, 0.9816], ["Se", "2a", 0, 0.3674, 0.8316], ["Se", "2a", 0, 0.6487, 0.3323], ["Se", "4b", 0.2526, 0.1713, 0.3828]], "relaxed_in": "r²SCAN", "starting_structure": "a calculated one from the Materials Cloud three-dimensional crystals database, as copied in the data set Massive Atomic Diversity"}, "values": {"spontaneous_polarisation_μC_per_cm2": null, "switching_barrier_upper_bound_meV_per_atom": null, "polar_well_depth_upper_bound_meV_per_atom": null, "ideal_switching_field_upper_bound_MV_per_cm": null}, "ground_state": {"method": "r²SCAN", "program": "dft", "energy_above_hull_meV_per_atom": 19, "magnetic_order": "antiferromagnetic"}, "notes_on_the_results": {"notes": ["No polarisation or barrier is given. The reference is a non-polar structure halfway to the reversed crystal, but it came out with no gap, or one under 0.15 eV, which in a magnet may be a failing of the calculation. Each atom is taken straight to a nearby place of its kind in the reversed copy, so routes on which a group turns far, and most on which layers slide, aren't tried.", "Relaxed with its symmetry held, the reference has space group P2_1/m, and came out 158 meV per atom above the crystal.", "With its own axes and origin, it has a = 6.825 Å, b = 5.43 Å, c = 10.032 Å and beta = 90.99°, with Ag at 2e (0.1695, 0.25, 0.4966), Ag at 2e (0.179, 0.25, 0.0048), Fe at 2e (0.6437, 0.25, 0.7526), Ge at 2e (0.688, 0.25, 0.2578), Se at 2e (0.2896, 0.25, 0.7521), Se at 2e (0.321, 0.25, 0.2536), Se at 2e (0.7691, 0.25, 0.5231) and Se at 2e (0.7741, 0.25, 0.9793).", "The calculations for this reference didn't settle, so no depth is given for the polar well.", "A far one, in space group P222_1, lies 167 meV per atom above the crystal. It gives no polarisation, since it came out with no gap, or one under 0.15 eV, which in a magnet may be a failing of the calculation.", "The remaining notes are on the crystal's structure and ground state.", "Without a U, the gap in r²SCAN of a compound with moments on an open d shell can be several times too narrow."]}, "run_times": {"this_property": ["r²SCAN relaxation, 7 runs (32 atoms, spin-polarised): from 2.2 min (75 k-points, 5 steps) to 4.5 min (24 k-points, 16 steps) on 16 vCPUs (AMD EPYC), summing to 23 min.", "r²SCAN single point, 3 runs (32 atoms, spin-polarised): from 1.7 min (120 k-points) to 2.8 min (128 k-points) on 16 vCPUs (AMD EPYC), summing to 7.0 min.", "The learned potential PET-OMat, screening of polarisation-switching paths (32 atoms, 6 paths): 72 s on 4 vCPUs (AMD EPYC).", "Together these used 8.2 vCPU-hours."]}}